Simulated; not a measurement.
{"formula": "Sc3Mg2Cu2", "space_group": "Cmmm", "property": "plasma frequency and Fermi velocity", "method": {"name": "r²SCAN", "program": "The DFT code and BoltzTraP2 26.3.1", "known_error": "In our tests on 28 metals, its plasma frequencies missed the measured ones by 13% in the median and were mostly too high, most of all in the magnets Fe and FeSn, at 1.7 and 2.6 times the measured."}, "notes": ["BoltzTraP2 interpolated the bands from 1758 irreducible k-points. The sums over the Fermi surface are at 300 K, without spin–orbit coupling. The plasma frequency is Drude's, unscreened. All electrons are taken to have one mean free path λ, which isn't calculated. Correlations that make electrons heavier are left out.", "These are the figures of the magnetic order that is given, and can change much with that order."], "caution": "The crystal's structure or ground state is in some doubt; see the notes after the results.", "values": {"plasma_frequency_eV": 3.87, "rms_fermi_velocity_1e5_m_per_s": 3.56, "resistivity_times_mean_free_path_1e-16_ohm_m2": 12.7, "lowest_plasma_frequency_eV": 2.86, "highest_plasma_frequency_eV": 4.39, "resistivity_times_mean_free_path_along_best_axis_1e-16_ohm_m2": 9.95, "resistivity_times_mean_free_path_along_worst_axis_1e-16_ohm_m2": 23.9, "spin_polarisation_of_current_percent": -6}, "structure": {"cell": {"a": 4.22, "b": 20.111, "c": 3.293}, "sites": [["Sc", "2a", 0, 0, 0], ["Sc", "4i", 0, 0.1759, 0], ["Mg", "4j", 0, 0.4167, 0.5], ["Cu", "4j", 0, 0.2829, 0.5]], "relaxed_in": "r²SCAN", "starting_structure": "a calculated one from the Alexandria database"}, "ground_state": {"method": "r²SCAN", "program": "dft", "energy_above_hull_meV_per_atom": 38, "magnetic_order": "ferromagnetic", "kind_of_order_is_decided_in_this_method": false}, "notes_on_the_results": {"notes": ["The plasma frequency is 4.39 eV along c, 4.18 along a and 2.86 along b, with a root mean square of 3.87.", "The resistivity times λ is 9.95 × 10⁻¹⁶ Ω m² along a, 10.6 along c and 23.9 along b, with a harmonic mean of 12.7.", "The mean plasma frequency is 2.65 eV for the majority spin and 2.82 eV for the minority spin, which add in squares. In these sums the two spins have 0.50 and 0.41 states per eV and atom, with root-mean-square velocities of 3.29 and 3.86 × 10⁵ m/s. With one relaxation time, the current's spin polarisation is 6%, in favour of the minority spin.", "The remaining notes are on the crystal's structure and ground state.", "The magnetic order is undecided, since the lowest states are too close to rank with confidence. DFT often gives a metal weak moments that the real one lacks, so this one's may not be real."]}, "run_times": {"this_property": ["r²SCAN single point with band energies, 9 runs (7 atoms, 640 k-points, spin-polarised): from 15 s (bands at 108 k-points) to 25 s (bands at 320 k-points) on 16 vCPUs (AMD EPYC), summing to 3.3 min.", "BoltzTraP2, band interpolation and Boltzmann transport, 4 runs (7 atoms, 15 bands): from 7 s (108 irreducible k-points) to 18 s (1,758 irreducible k-points) on 4 vCPUs (AMD EPYC), summing to 40 s.", "Together these used 55 vCPU-minutes."]}}